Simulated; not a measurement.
{"formula": "Sr4Nb2O9", "space_group": "P1", "property": "effective masses", "method": {"name": "r²SCAN without spin–orbit coupling or phonons, as the bare bands' conductivity masses, averaged over each edge's carriers at 300 K", "program": "The DFT code and BoltzTraP2 26.3.1", "known_error": "We have no test on bands as narrow as its holes', whose masses depend strongly on the functional, and whose real carriers often hop as small polarons, while in our tests the electrons' masses of 12 semiconductors were 8% off HSE06's."}, "notes": ["A carrier's mass is the harmonic mean over directions.", "The distance to the next band is the least at one k-point, among the states within 0.1 eV of the edge.", "A density-of-states mass gives the effective density of states at 300 K, and can lie under the conductivity mass where a band isn't parabolic.", "Values are capped at 50 mₑ. A heavier mass is only rough, and the interpolation's noise can make it far too light.", "Coordinates of k are in the reciprocal axes of the conventional cell.", "The remaining notes are on the crystal's structure and ground state.", "The gap in r²SCAN is typically 20 to 30% too narrow, by our tests."], "caution": "The crystal's structure or ground state is in some doubt; see the notes after the results.", "structure": {"cell": {"a": 5.833, "b": 5.82, "c": 14.698, "alpha": 89.24, "beta": 88.17, "gamma": 59.99}, "sites": [["Sr", "1a", 0, 0, 0], ["Sr", "1a", -0.0026, -0.0077, 0.7401], ["Sr", "1a", 0.3098, 0.3381, 0.3152], ["Sr", "1a", 0.3277, 0.327, 0.8259], ["Sr", "1a", 0.6143, 0.6957, 0.4152], ["Sr", "1a", 0.6274, 0.6641, 0.1566], ["Sr", "1a", 0.6444, 0.6934, 0.6544], ["Sr", "1a", 0.9227, 0.0426, 0.4934], ["Nb", "1a", 0.3142, 0.3306, 0.0753], ["Nb", "1a", 0.2934, 0.3478, 0.5795], ["Nb", "1a", 0.6746, 0.6579, 0.9129], ["Nb", "1a", 0.9595, 0.0029, 0.242], ["O", "1a", -0.0444, 0.4827, 0.0257], ["O", "1a", -0.0262, 0.6017, 0.5139], ["O", "1a", 0.1798, 0.6573, 0.1544], ["O", "1a", 0.1062, 0.561, 0.6908], ["O", "1a", 0.1881, 0.1486, 0.172], ["O", "1a", 0.183, 0.0841, 0.6084], ["O", "1a", 0.2042, 0.8321, 0.3335], ["O", "1a", 0.4235, 0.7991, 0.8219], ["O", "1a", 0.4478, 0.1344, 0.4617], ["O", "1a", 0.4353, 0.4959, -0.0177], ["O", "1a", 0.4486, -0.0107, 0.0032], ["O", "1a", 0.5107, 0.4988, 0.5396], ["O", "1a", 0.5915, 0.138, 0.6695], ["O", "1a", 0.6663, 0.1804, 0.1331], ["O", "1a", 0.8889, 0.3195, 0.8617], ["O", "1a", 0.739, 0.8681, 0.2793], ["O", "1a", 0.8759, 0.8077, 0.8755], ["O", "1a", 0.7629, 0.3327, 0.3022]], "relaxed_in": "r²SCAN", "starting_structure": "a calculated one from the Materials Project"}, "values": {"electron_mass_mₑ": 1.7, "electron_masses_by_direction_mₑ": {"at 9° from b": 0.82, "at 9° from the normal to the bc plane": 1.8, "normal to the ab plane": "over 50"}, "electron_density_of_states_mass_mₑ": 1.9, "effective_density_of_conduction_states_at_300_K_per_cm3": 6.8e+19, "conduction_bottom_at": "Γ", "distance_to_the_next_conduction_band_eV": 0.12, "hole_mass_mₑ": 17, "hole_masses_by_direction_mₑ": {"at 2° from [110]": 8.4, "at 2° from [1−10]": 18, "normal to the ab plane": "over 50"}, "hole_density_of_states_mass_mₑ": 9.6, "effective_density_of_valence_states_at_300_K_per_cm3": 7.4e+20, "valence_top_at": "zone-boundary point k = (0.5, 0.5, 0.5)", "distance_to_the_next_valence_band_eV": 0.05}, "ground_state": {"method": "r²SCAN", "program": "dft", "energy_above_hull_meV_per_atom": 37, "magnetic_order": "none"}, "notes_on_the_results": {"notes": ["Electrons, whose edge lies at Γ: 0.82 mₑ at 9° from b, 1.80 at 9° from the normal to the bc plane and 110 normal to the ab plane, with a harmonic mean of 1.68. Their density-of-states mass, with all bands and valleys, is 1.94 mₑ. At the edge's own wavevector, the next band lies 0.15 eV higher. Among the states within 0.1 eV of the edge, that vertical distance falls to about 0.12 eV.", "Holes, whose edge lies at the zone-boundary point k = (0.5, 0.5, 0.5): 8.38 mₑ at 2° from [110], 17.6 at 2° from [1−10] and 1200 normal to the ab plane, with a harmonic mean of 16.9. Their density-of-states mass, with all bands and valleys, is 9.55 mₑ. At the edge's own wavevector, the next band lies 0.30 eV lower. Among the states within 0.1 eV of the edge, that vertical distance falls to about 0.05 eV.", "The remaining notes are on the crystal's structure and ground state.", "The crystal's relaxation moved far from the starting structure.", "Started from a learned potential's guess instead, DFT relaxes the crystal into another form, with space group P-1 and 14.47 Å³ per atom, which is 8 meV per atom lower.", "The crystal lies 37 meV per atom above another structure of this formula, one from the Materials Project in space group P6_3/m."]}, "run_times": {"this_property": ["r²SCAN single point with band energies, 5 runs (30 atoms, 24 k-points): from 39 s (bands at 71 k-points) to 2.1 min (bands at 320 k-points) on 16 vCPUs (AMD EPYC), summing to 7.8 min.", "BoltzTraP2, band interpolation and Boltzmann transport (30 atoms, 7 bands, 607 irreducible k-points): 7 s on 4 vCPUs (AMD EPYC).", "Together these used 2.1 vCPU-hours."]}}